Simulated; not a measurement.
{"title": "On α-AlF₃(01-12) with one added AlF₃ unit, one Al atom takes 1 HCOO in exchange for the surface's halide", "sort": "ligand exchange", "process": "A model of a step in thermal atomic layer etching. Materials and reagents are varied systematically, so this pair needn't be a known or workable etch.", "surface": "α-AlF₃(01-12) with one added AlF₃ unit. The reacting atom is the added Al. It starts with 5 F as neighbours, of which 1 F is terminal.", "notation": "Each energy is that of its equation's right side less the left, so it's negative where energy is released. What isn't in square brackets is a gas.", "series": [{"series": "On fluorides and fluorinated surfaces, a metal atom takes 1 HCOO in exchange for the surface's halide", "what_changes": "the surface", "here": "α-AlF₃(01-12) with one added AlF₃ unit"}, {"series": "On surfaces of AlF₃, a metal atom takes 1 HCOO in exchange for the surface's halide", "what_changes": "the face or the site", "here": "α-AlF₃(01-12) with one added AlF₃ unit"}, {"series": "On α-AlF₃(01-12) with one added AlF₃ unit, one Al atom takes 1 of an anionic ligand in exchange for the surface's halide", "what_changes": "the ligand", "here": "HCOO"}, {"series": "On α-AlF₃(01-12) with one added AlF₃ unit, one Al atom takes one HCOO after another", "what_changes": "their number", "here": 1}], "method": {"slab": "The slab was cut from the crystal, at r²SCAN+rVV10's lattice, as a stoichiometric and nonpolar one whose ending the learned potential PET-MAD chose. Both its sides were relaxed in r²SCAN+rVV10 before its lowest atoms were held. One formula unit was then put on top, in the lowest place that the potential found, as a model of a rough surface. For this record DFT relaxed all but the 56 held atoms of the slab's 196 (Al₄₉F₁₄₇), in a periodic cell of 13.87 by 13.87 Å at 88° (1.92 nm²) that is 32.5 Å high.", "dft": "Plane-wave PAW DFT in our DFT code, with a cutoff of 570 eV (around which the plane waves fade out), the Γ point alone, Gaussian smearing of 0.02 eV and a dipole correction. Each gas is one molecule in a box, at the same cutoff. Structures were converged on r²SCAN+rVV10's own forces, to 0.03 eV/Å unless a doubt says otherwise, by our optimiser, in which a learned potential only chooses the next point. Each energy is then a single point with a search for lower electronic states, magnetic ones included. The values in HSE06-D3(BJ), rev-vdW-DF2, RPBE and ωB97M-V are such single points on r²SCAN+rVV10's structures, and not those methods' own minima or saddles. RPBE has no dispersion term, so can put a state that dispersion binds, as it does a large adsorbed molecule, far too high.", "search": "Each changed surface was searched with the potential PET-MAD-S 1.6, learned from r²SCAN without spin, with D3(BJ) added, in 144 to 480 relaxations from random starts, short hot dynamics, ligands placed anew and hops of anions. Only forms in which every ligand is whole and bonded to the reacting atom, and no other metal atom has moved by over 1.6 Å, were counted. Those counts include a deeper search, from new starts and with more moves of anions, for the surface without its Al atom and 3 F. The vacancy was also searched without the limit on moves, which gained 0.1 eV at most. More starts were then made from these states' forms and their relatives' (with other ligands, or more or fewer, on this slab or a like one), and most were first relaxed and ranked with a second learned potential. Such a start led DFT to the given form of [the surface with 1 HCOO on its Al atom and 1 F fewer]. This record's counts and times leave out that ranking, and the starts that weren't kept. Molecules' shapes and spins were searched with the learned potential OrbMol-v2. DFT relaxed the lowest one or few of each, and its own lowest is given. A lower form may exist.", "crystal": "The bulk crystal is AlF₃ in the space group R-3c, relaxed in r²SCAN+rVV10, with a 5×5×5 mesh of k-points."}, "known_errors": ["This sort missed our check against the temperatures at which chlorosilanes and TiCl₄ begin to etch fluoride powders, which tests only an order. Over 17 cases, the energy of an atom's whole removal from one flat face in r²SCAN+rVV10 put 28 of 38 like pairs (74%) in the measured order, where the mark was 75% and chance gives 50%. Those cases rest on seven slabs, and no other ligand or sort of surface was tested.", "A search with twice the effort and another seed led DFT to a form of one of the changed surfaces over 0.1 eV lower in 11 of 46 repeated cases (by up to 1.33 eV). Those repeats were made without any deeper search. On halides, slabs with 1.5 to 2.1 times the atoms changed 12 cases' energies by 0.076 eV on average (2.1% of their mean size), and by at most 0.22. VASP, on the same structures and where it found the same total moments, changed 26 cases' energies by 0.035 eV on average (1.3% of their mean size), and by at most 0.18. A finer k-mesh changed 24 cases' energies by 0.007 eV on average (0.2% of their mean size), and by at most 0.08.", "With two or more ligands on the atom, one search alone can miss a far lower form. ", "Molecules and crystals passed our check of the changes between like cases, against measured or tabulated enthalpies, which include the vibrations that these energies lack. r²SCAN+rVV10's mean errors, with their shares of the enthalpies' mean size, were 0.17 eV (5%) for 19 sublimations of halides, 0.10 eV (9%) for 13 gaseous dimers and adducts, 0.31 eV (33%) for 9 gas reactions that each exchange two to four F for Cl (half of it from InF₃ alone) and 0.33 eV (35%) for 4 reactions that form gaseous acetylacetonates. In the first two groups its values mostly lie above the enthalpies. On r²SCAN+rVV10's structures the four shares were 4, 8, 50 and 52% in HSE06-D3(BJ); 11, 10, 39 and 46% in rev-vdW-DF2; 43, 42, 41 and 53% in RPBE; 4, 5, 35 and 24% in ωB97M-V.", "Energies are electronic ones, extrapolated to no smearing, with no zero-point, thermal or entropy terms and no spin–orbit coupling. They hold for this slab and coverage, and the slab's size wasn't varied for this case.", "These are differences between minima. No barrier was calculated, nor any decomposition of the ligands, and each gas is the one written molecule, though some would condense or form larger ones."], "values": [{"quantity": "energy to take up the last ligand from its acid", "definition": "[the starting surface] + HCOOH → [the surface with 1 HCOO on its Al atom and 1 F fewer] + HF", "eV": {"r²SCAN+rVV10": -0.57, "HSE06-D3(BJ)": -0.58, "rev-vdW-DF2": -0.57, "RPBE": -0.27, "ωB97M-V": -0.63}, "agreement": "The 4 methods with dispersion agree on the sign, and span 0.06 eV, or 11% of r²SCAN+rVV10's value. RPBE, without dispersion, has the same sign as r²SCAN+rVV10."}, {"quantity": "energy for the atom to leave with its ligands", "definition": "[the surface with 1 HCOO on its Al atom and 1 F fewer] → [the surface without its Al atom and 3 F] + AlF₂(HCOO)", "eV": {"r²SCAN+rVV10": 3.72, "HSE06-D3(BJ)": 3.42, "rev-vdW-DF2": 3.16, "RPBE": 1.91, "ωB97M-V": 3.61}, "agreement": "The 4 methods with dispersion agree on the sign, and span 0.56 eV, or 15% of r²SCAN+rVV10's value. RPBE, without dispersion, has the same sign as r²SCAN+rVV10."}, {"quantity": "energy for the atom to leave as its plain halide", "definition": "[the starting surface] → [the surface without its Al atom and 3 F] + AlF₃", "eV": {"r²SCAN+rVV10": 3.51, "HSE06-D3(BJ)": 3.19, "rev-vdW-DF2": 2.85, "RPBE": 1.82, "ωB97M-V": 3.32}, "agreement": "The 4 methods with dispersion agree on the sign, and span 0.66 eV, or 19% of r²SCAN+rVV10's value. RPBE, without dispersion, has the same sign as r²SCAN+rVV10."}, {"quantity": "energy of the whole removal from this site", "definition": "[the starting surface] + HCOOH → [the surface without its Al atom and 3 F] + AlF₂(HCOO) + HF", "eV": {"r²SCAN+rVV10": 3.16, "HSE06-D3(BJ)": 2.85, "rev-vdW-DF2": 2.59, "RPBE": 1.64, "ωB97M-V": 2.98}, "agreement": "The 4 methods with dispersion agree on the sign, and span 0.57 eV, or 18% of r²SCAN+rVV10's value. RPBE, without dispersion, has the same sign as r²SCAN+rVV10."}, {"quantity": "energy of the whole removal from the bulk crystal", "definition": "[one Al atom's share of the bulk crystal] + HCOOH → AlF₂(HCOO) + HF", "eV": {"r²SCAN+rVV10": 3.08, "HSE06-D3(BJ)": 2.79, "rev-vdW-DF2": 2.57, "RPBE": 1.64, "ωB97M-V": 2.92}, "agreement": "The 4 methods with dispersion agree on the sign, and span 0.51 eV, or 17% of r²SCAN+rVV10's value. RPBE, without dispersion, has the same sign as r²SCAN+rVV10."}], "notes": ["In the search for the surface with 1 HCOO on its Al atom and 1 F fewer, the learned potential met a form 0.51 eV below the given one, in which a ligand was no longer bonded to the reacting atom, and which DFT didn't calculate. That form was passed over, so the state may be metastable.", "With 1 HCOO, the Al atom has moved 4.6 Å from its site."], "states": {"about": "All of these are r²SCAN+rVV10's, unless a key names another method. An atom's number is its place in the cell, and a bonded neighbour is any atom within about 1.3 times the sum of the covalent radii. A slab's gap and edges are those of the whole thin slab at its k-points, surface states and underside included, so they aren't the material's own. Where a molecule has no bound empty level, its LUMO is a state of its box. The dipole is the whole cell's, and is positive where its positive end is on top. Numbers differ from state to state. Positions are those of the reacting atom, its ligands and their bonded neighbours, or of the atoms around a vacancy, with the vacuum along +z.", "each": [{"state": "the starting surface", "formula": "Al₄₉F₁₄₇", "bonded_neighbours_Å": {"Al193": "F195 1.63, F181 1.83, F196 1.84, F194 1.84, F183 1.85"}, "bonds_that_tie_it_to_the_surface_Å": {"Al193": [1.83, 1.84, 1.84, 1.85]}, "bader_charges_e": {"Al193": 2.64}, "gap_eV": {"r²SCAN+rVV10": 6.67, "HSE06-D3(BJ)": 8.11}, "band_edges_from_the_vacuum_eV": {"r²SCAN+rVV10": {"highest_filled": -9.94, "lowest_empty": -3.27}, "HSE06-D3(BJ)": {"highest_filled": -11.13, "lowest_empty": -3.02}}, "dipole_e_Å": 0.18, "positions_Å": "F181 3.50 0.83 16.38; F183 1.04 3.36 16.57; Al193 2.30 2.06 16.99; F194 1.07 0.82 16.41; F195 2.34 2.02 18.61; F196 3.59 3.25 16.41"}, {"state": "the surface with 1 HCOO on its Al atom and 1 F fewer", "formula": "Al₄₉CHO₂F₁₄₆", "other_starts_relaxed_by_dft_lie_higher_by_eV": [0.33, 0.53, 0.6], "bonded_neighbours_Å": {"Al193": "F195 1.62, F194 1.72, F178 1.76, O198 1.73"}, "bonds_that_tie_it_to_the_surface_Å": {"Al193": [1.72, 1.76]}, "ligands'_bonds_to_metal_atoms_Å": ["HCOO: O196–Al47 1.86, O198–Al193 1.73"], "rise_from_its_starting_place_Å": 0.5, "bader_charges_e": {"Al193": 2.63, "O196": -1.32, "O198": -1.42, "sum over the ligands": -0.84}, "gap_eV": {"r²SCAN+rVV10": 6.21, "HSE06-D3(BJ)": 7.87}, "band_edges_from_the_vacuum_eV": {"r²SCAN+rVV10": {"highest_filled": -9.47, "lowest_empty": -3.26}, "HSE06-D3(BJ)": {"highest_filled": -10.64, "lowest_empty": -2.77}}, "dipole_e_Å": 0.75, "positions_Å": "Al47 0.45 0.37 14.69; F178 -3.14 0.85 16.52; Al193 -2.26 2.03 17.48; F194 -2.43 3.38 16.42; F195 -3.01 2.28 18.90; O196 0.83 0.15 16.49; C197 0.37 0.64 17.53; O198 -0.67 1.37 17.60; H199 0.89 0.44 18.47"}, {"state": "HCOOH", "formula": "CH₂O₂", "bonded_neighbours_Å": {"H1": "O2 0.97"}, "bader_charges_e": {"H1": 0.59, "O4": -1.21}}, {"state": "HF", "formula": "HF", "bonded_neighbours_Å": {"H1": "F2 0.92"}, "bader_charges_e": {"H1": 0.72, "F2": -0.72}}, {"state": "the surface without its Al atom and 3 F", "formula": "Al₄₈F₁₄₄", "bonded_neighbours_Å": {"F180": "Al35 1.66", "F192": "Al45 1.66", "Al45": "F192 1.66, F173 1.84, F169 1.84, F182 1.85, F174 1.86, F168 1.90", "Al34": "F150 1.73, F173 1.76, F149 1.76, F148 1.76, F152 1.76", "Al47": "F146 1.73, F65 1.75, F169 1.76, F145 1.76, F175 1.76", "F182": "Al16 1.76, Al45 1.85", "Al16": "F101 1.73, F102 1.75, F100 1.76, F182 1.76, F103 1.76"}, "gap_eV": {"r²SCAN+rVV10": 6.76, "HSE06-D3(BJ)": 8.2}, "dipole_e_Å": 0.0, "positions_Å": "Al16 -2.95 3.88 14.53; Al34 3.98 3.88 14.53; Al45 0.55 3.86 14.92; Al47 0.38 0.41 14.53; F180 3.59 0.81 16.50; F182 -1.21 4.09 14.41; F192 0.24 4.27 16.49"}, {"state": "AlF₂(HCOO)", "formula": "AlCHO₂F₂", "bonded_neighbours_Å": {"Al1": "F3 1.63, F2 1.63, O4 1.88, O6 1.88, C5 2.19"}, "bader_charges_e": {"Al1": 2.59, "F2": -0.87, "F3": -0.87, "O4": -1.32, "O6": -1.32}, "homo_lumo_gap_eV": {"r²SCAN+rVV10": 6.62, "HSE06-D3(BJ)": 7.98}, "positions_Å": "Al1 8.51 8.98 8.03; F2 8.65 9.88 9.39; F3 9.16 9.49 6.62; O4 8.69 7.13 8.33; C5 7.44 7.07 8.10; O6 6.84 8.15 7.84; H7 6.91 6.11 8.14"}, {"state": "AlF₃", "formula": "AlF₃", "bonded_neighbours_Å": {"Al1": "F4 1.63, F3 1.63, F2 1.63"}, "bader_charges_e": {"Al1": 2.6, "F4": -0.87}}]}, "run_times": ["r²SCAN+rVV10 relaxation in our DFT code, with the learned potential PET-MAD choosing the steps, 7 runs (192 to 199 atoms): 95 to 353 s each on 16 vCPUs (AMD EPYC, AMD EPYC 9755, Intel Xeon).", "r²SCAN+rVV10 single point in our DFT code, with a search for lower electronic states, 7 runs (192 to 199 atoms): 101 to 276 s each on 16 vCPUs (AMD EPYC, AMD EPYC 9755).", "search for low forms with the learned potential PET-MAD and D3(BJ), 5 runs (192 to 199 atoms): 2,288 to 7,269 s each on 16 vCPUs (AMD EPYC, Intel Xeon).", "search for low forms with the learned potential PET-MAD and D3(BJ) (196 atoms): 4,768 s on 32 vCPUs (AMD EPYC).", "rev-vdW-DF2 single point in our DFT code, with a search for lower electronic states, 4 runs (192 to 199 atoms): 75 to 223 s each on 16 vCPUs (AMD EPYC, AMD EPYC 9755).", "RPBE single point in our DFT code, with a search for lower electronic states, 4 runs (192 to 199 atoms): 63 to 175 s each on 16 vCPUs (AMD EPYC, AMD EPYC 9755, Intel Xeon).", "HSE06-D3(BJ) single point in our DFT code, with a search for lower electronic states (196 atoms): 17 s on one H200.", "ωB97M-V single point in our DFT code, with a search for lower electronic states (196 atoms): 52 s on one H200.", "HSE06-D3(BJ) single point in our DFT code, with a search for lower electronic states (199 atoms): 47 s on one H100.", "ωB97M-V single point in our DFT code, with a search for lower electronic states (199 atoms): 61 s on one H100.", "search for a molecule's low forms with the learned potential OrbMol-v2, 4 runs (2 to 7 atoms): 11 to 21 s each on 8 vCPUs (AMD EPYC).", "r²SCAN+rVV10 relaxation of a molecule in our DFT code, with the learned potential OrbMol-v2 choosing the steps, 4 runs (2 to 7 atoms): 12 to 19 s each on 16 vCPUs (AMD EPYC).", "r²SCAN+rVV10 single point of a molecule in our DFT code, with a search for lower electronic states, 4 runs (2 to 7 atoms): 29 to 40 s each on 8 vCPUs (AMD EPYC).", "rev-vdW-DF2 single point of a molecule in our DFT code, with a search for lower electronic states, 4 runs (2 to 7 atoms): 18 to 24 s each on 8 vCPUs (AMD EPYC).", "RPBE single point of a molecule in our DFT code, with a search for lower electronic states, 4 runs (2 to 7 atoms): 9 to 13 s each on 8 vCPUs (AMD EPYC).", "HSE06-D3(BJ) single point of a molecule in our DFT code, with a search for lower electronic states, 4 runs (2 to 7 atoms): 19 to 30 s each on 8 vCPUs (AMD EPYC).", "ωB97M-V single point of a molecule in our DFT code, with a search for lower electronic states, 3 runs (2 to 5 atoms): 63 to 72 s each on 8 vCPUs (AMD EPYC).", "HSE06-D3(BJ) single point in our DFT code, with a search for lower electronic states, 2 runs (192 atoms): 418 to 428 s each on 16 vCPUs (AMD EPYC).", "ωB97M-V single point in our DFT code, with a search for lower electronic states, 2 runs (192 atoms): 1,727 to 2,219 s each on 16 vCPUs (AMD EPYC).", "a run of our DFT code that needed more memory (7 atoms): 38 s on 8 vCPUs (AMD EPYC).", "ωB97M-V single point of a molecule in our DFT code, with a search for lower electronic states (7 atoms): 19 s on one H200.", "r²SCAN+rVV10 single point of the bulk crystal in our DFT code, with a search for lower electronic states (8 atoms): 4 s on 16 vCPUs (AMD EPYC).", "rev-vdW-DF2 single point of the bulk crystal in our DFT code, with a search for lower electronic states (8 atoms): 4 s on 16 vCPUs (AMD EPYC).", "RPBE single point of the bulk crystal in our DFT code, with a search for lower electronic states (8 atoms): 3 s on 16 vCPUs (AMD EPYC).", "HSE06-D3(BJ) single point of the bulk crystal in our DFT code, with a search for lower electronic states (8 atoms): 42 s on 16 vCPUs (AMD EPYC).", "ωB97M-V single point of the bulk crystal in our DFT code, with a search for lower electronic states (8 atoms): 23 s on one H200."]}